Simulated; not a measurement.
{"formula": "Sc3MoMn8", "space_group": "P1", "property": "magnetic moments under pressure", "method": {"name": "r²SCAN, from cells of slightly less and more volume with the shape and atoms relaxed, at 0 K", "program": "dft", "known_error": "In our tests of r²SCAN on three strongly magnetic metals, the net moment's fall with pressure was within 12% of the measured one in two of them, but three times too small in YFe₂, and in 29 crystals whose d ln m/d ln V was 1 or more, another meta-GGA found no magnetic order in half, and typically differed by a factor of two in the rest."}, "notes": ["r²SCAN can give V, Cr or Mn moments that are too large, or that the real metal lacks, and may then make it far too soft. In one test, on ten metals in which a third or more of the atoms were of those elements and had at least 1 μB, three bulk moduli were 24 to 43% below the measured ones, and the rest within 18%.", "The remaining notes are on the crystal's structure and ground state.", "r²SCAN can give a metal moments that are too large, or that the real one lacks, and can choose the wrong order.", "r²SCAN's large moments on Mn made several metals' volumes over 5% too large in our tests."], "values": {"log_moment_slope_with_log_volume": 1.14, "hydrostatic_bulk_modulus_GPa": 71.8}, "structure": {"cell": {"a": 5.13, "b": 5.136, "c": 8.881, "alpha": 73.27, "beta": 89.33, "gamma": 60.26}, "sites": [["Sc", "1a", 0, 0, 0], ["Sc", "1a", 0.1257, 0.7515, 0.3792], ["Sc", "1a", 0.4945, 0.0215, 0.5168], ["Mo", "1a", 0.6118, 0.7988, 0.8794], ["Mn", "1a", 0.0526, 0.3882, 0.7101], ["Mn", "1a", 0.0549, 0.3723, 0.187], ["Mn", "1a", 0.0639, 0.8911, 0.6958], ["Mn", "1a", 0.3108, 0.39, 0.9438], ["Mn", "1a", 0.5603, 0.8865, 0.1915], ["Mn", "1a", 0.561, 0.404, 0.7016], ["Mn", "1a", 0.5679, 0.3933, 0.1788], ["Mn", "1a", 0.8072, 0.3895, 0.4449]], "relaxed_in": "r²SCAN", "starting_structure": "a calculated one from the Alexandria database"}, "ground_state": {"method": "r²SCAN", "program": "dft", "energy_above_hull_meV_per_atom": 62, "magnetic_order": "antiferromagnetic"}, "notes_on_the_results": {"notes": ["With 2% less and more volume (steps of 0.02 in ln V), and the shape and atoms relaxed, in the same magnetic order, the pressure changes by +1.48 and −1.39 GPa, which is a bulk modulus of 71.8 GPa. Each 1% of volume changes a by 0.30%, b by 0.35% and c by 0.34%, and the angles too.", "The integral of the spin density's size, which is 2.52 μB per atom, changes by −2.35% when squeezed and by +2.22% when stretched, so d ln m/d ln V is 1.14.", "The remaining notes are on the crystal's structure and ground state.", "The crystal's relaxation began in space group R3m with 12 atoms in the primitive cell, and didn't keep that symmetry."]}, "run_times": {"this_property": ["r²SCAN relaxation in a fixed cell, 9 runs (24 atoms, 240 k-points, spin-polarised): from 3.9 min (4 steps) to 8.0 min (6 steps) on 16 vCPUs, summing to 51 min."]}}